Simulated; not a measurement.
{"formula": "La2OTe2", "space_group": "Ibam", "property": "effective masses", "method": {"name": "r²SCAN+rVV10 without spin–orbit coupling or phonons, as the bare bands' conductivity masses, averaged over each edge's carriers at 300 K", "program": "The DFT code and BoltzTraP2 26.3.1", "known_error": "In our tests against HSE06 with spin–orbit coupling, r²SCAN's mean masses were 8% off for the electrons of 12 semiconductors and 13% off for the holes of nine, which were mostly too light."}, "notes": ["A carrier's mass is the harmonic mean over directions.", "The distance to the next band is the least at one k-point, among the states within 0.1 eV of the edge.", "Spin–orbit coupling on its heavy atoms can change the masses markedly.", "Coordinates of k are in the reciprocal axes of the conventional cell.", "The remaining notes are on the crystal's structure and ground state.", "Without spin–orbit coupling, a narrow gap in r²SCAN+rVV10 of a compound of Sb, Te, Hg or Tl can be too wide as well as too narrow.", "With spin–orbit coupling a gap in r²SCAN+rVV10 is usually too narrow, so it needn't be nearer the real one than the gap without."], "structure": {"cell": {"a": 6.837, "b": 12.998, "c": 6.313}, "sites": [["La", "8j", 0.1872, 0.0998, 0], ["O", "4a", 0, 0, 0.25], ["Te", "8j", 0.1719, 0.3521, 0]], "relaxed_in": "r²SCAN+rVV10", "starting_structure": "a calculated one from the Alexandria database"}, "values": {"electron_mass_mₑ": 0.39, "electron_masses_by_direction_mₑ": {"along c": 0.28, "along b": 0.37, "along a": 0.73}, "electron_density_of_states_mass_mₑ": 0.41, "effective_density_of_conduction_states_at_300_K_per_cm3": 6.6e+18, "conduction_bottom_at": "zone-boundary point k = (0, 1, 0)", "distance_to_the_next_conduction_band_eV": 1.37, "hole_mass_mₑ": 0.49, "hole_masses_by_direction_mₑ": {"along c": 0.23, "along a": 1.1, "along b": 1.3}, "hole_density_of_states_mass_mₑ": 0.65, "effective_density_of_valence_states_at_300_K_per_cm3": 1.3e+19, "valence_top_at": "Γ", "distance_to_the_next_valence_band_eV": 0.08}, "ground_state": {"method": "r²SCAN+rVV10", "program": "dft", "energy_above_hull_meV_per_atom": 45, "magnetic_order": "none"}, "run_times": {"this_property": ["r²SCAN+rVV10 single point with band energies, 6 runs (10 atoms, 75 k-points): from 8 s (bands at 40 k-points) to 19 s (bands at 320 k-points) on 16 vCPUs (AMD EPYC), summing to 91 s.", "BoltzTraP2, band interpolation and Boltzmann transport (10 atoms, 3 bands, 591 irreducible k-points): 18 s on 4 vCPUs (AMD EPYC).", "Together these used 25 vCPU-minutes."]}}